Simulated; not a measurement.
{"formula": "Fe2(C2O4)(HPO4)2·4H2O", "space_group": "P2_1/c", "property": "electric field gradients and quadrupole couplings", "method": {"name": "r²SCAN+U+rVV10 (U = 2.5 eV on Fe)", "program": "dft", "known_error": "In our tests on 74 crystals, none a known magnet or with a U, 83 quadrupole couplings lay typically 10% from the measured ones, but small ones can be far off, and in four salts with nearly degenerate d orbitals Fe's Mössbauer splittings were mostly 1.6 to 3 times too large."}, "notes": ["The gradients are for atoms at rest. Vzz is the tensor's principal value of largest size. A coupling is the size of eQVzz/h, for the isotope's tabulated quadrupole moment Q (Stone, IAEA, INDC(NDS)-0833, 2021). A site's number counts its element's sites in the structure's order.", "The gradients are those of the magnetic state, whose order, uneven filling of the orbitals or slight distortion can give a site a gradient or an asymmetry that the structure's symmetry forbids. Where it makes a site's atoms differ, the largest is given. An NQR line leaves out the hyperfine field of that order, which would split it.", "Our tests had no ²H. Where water or a CH₃, NH₃ or NH₄ group turns, a measured coupling is an average, and can be far smaller.", "The remaining notes are on the crystal's structure and ground state.", "In our tests on oxides, the gap in r²SCAN with a U missed measured ones by 0.5 eV on average, and was about as often too wide as too narrow.", "r²SCAN+U+rVV10 can choose the wrong magnetic order, or give one to a crystal that really has none."], "caution": "Some of these results are doubtful; see the notes after them.", "values": {"sites": {"Fe": {"Vzz_1e21_V_per_m2": -2.49, "asymmetry": 0.66}, "H1": {"Vzz_1e21_V_per_m2": 3.57, "asymmetry": 0.08, "isotope": "2H", "quadrupole_coupling_size_MHz": 0.247, "highest_NQR_line_MHz": 0.19}, "H2": {"Vzz_1e21_V_per_m2": 3.11, "asymmetry": 0.12, "isotope": "2H", "quadrupole_coupling_size_MHz": 0.215, "highest_NQR_line_MHz": 0.168}, "H3": {"Vzz_1e21_V_per_m2": 3.6, "asymmetry": 0.09, "isotope": "2H", "quadrupole_coupling_size_MHz": 0.249, "highest_NQR_line_MHz": 0.192}, "H4": {"Vzz_1e21_V_per_m2": 2.38, "asymmetry": 0.14, "isotope": "2H", "quadrupole_coupling_size_MHz": 0.164, "highest_NQR_line_MHz": 0.129}, "H5": {"Vzz_1e21_V_per_m2": 3.82, "asymmetry": 0.11, "isotope": "2H", "quadrupole_coupling_size_MHz": 0.264, "highest_NQR_line_MHz": 0.205}, "C": {"Vzz_1e21_V_per_m2": 3.73, "asymmetry": 0.3}, "P": {"Vzz_1e21_V_per_m2": 2.14, "asymmetry": 0.43}, "O1": {"Vzz_1e21_V_per_m2": 9.17, "asymmetry": 0.29, "Vzz_axis": "towards a neighbouring P", "isotope": "17O", "quadrupole_coupling_size_MHz": 5.67, "highest_NQR_line_MHz": 1.67}, "O2": {"Vzz_1e21_V_per_m2": -12.6, "asymmetry": 0.7, "Vzz_axis": "at 82° to the line to its nearest atom, an H", "isotope": "17O", "quadrupole_coupling_size_MHz": 7.79, "highest_NQR_line_MHz": 2.17}, "O3": {"Vzz_1e21_V_per_m2": 9.79, "asymmetry": 0.16, "Vzz_axis": "towards a neighbouring P", "isotope": "17O", "quadrupole_coupling_size_MHz": 6.06, "highest_NQR_line_MHz": 1.81}, "O4": {"Vzz_1e21_V_per_m2": 9.19, "asymmetry": 0.35, "Vzz_axis": "towards a neighbouring P", "isotope": "17O", "quadrupole_coupling_size_MHz": 5.69, "highest_NQR_line_MHz": 1.67}, "O5": {"Vzz_1e21_V_per_m2": -9.99, "asymmetry": 0.82, "Vzz_axis": "at 82° to its shortest bond (to C)", "isotope": "17O", "quadrupole_coupling_size_MHz": 6.18, "highest_NQR_line_MHz": 1.68}, "O6": {"Vzz_1e21_V_per_m2": -12.7, "asymmetry": 0.84, "Vzz_axis": "at 88° to the line to its nearest atom, an H", "isotope": "17O", "quadrupole_coupling_size_MHz": 7.84, "highest_NQR_line_MHz": 2.13}, "O7": {"Vzz_1e21_V_per_m2": 10.9, "asymmetry": 0.84, "Vzz_axis": "at 36° to the line to its nearest atom, an H", "isotope": "17O", "quadrupole_coupling_size_MHz": 6.72, "highest_NQR_line_MHz": 1.82}, "O8": {"Vzz_1e21_V_per_m2": -10.3, "asymmetry": 0.69, "Vzz_axis": "at 82° to its shortest bond (to C)", "isotope": "17O", "quadrupole_coupling_size_MHz": 6.41, "highest_NQR_line_MHz": 1.78}}}, "structure": {"cell": {"a": 8.035, "b": 6.553, "c": 12.183, "beta": 110.7}, "sites": [["Fe", "4e", 0.1768, 0.1847, 0.4046], ["H", "4e", 0.1019, 0.5703, 0.3491], ["H", "4e", 0.1711, 0.5436, 0.4901], ["H", "4e", 0.2537, 0.4962, 0.6793], ["H", "4e", 0.3489, 0.6962, 0.1819], ["H", "4e", 0.4227, 0.52, 0.6502], ["C", "4e", 0.4571, 0.6024, 0.9741], ["P", "4e", 0.1909, 0.0739, 0.674], ["O", "4e", 0.0552, 0.5748, 0.1918], ["O", "4e", 0.1041, 0.0196, 0.9135], ["O", "4e", 0.1326, 0.1538, 0.5498], ["O", "4e", 0.2284, 0.2473, 0.2601], ["O", "4e", 0.2935, 0.599, 0.9146], ["O", "4e", 0.3059, 0.9188, 0.1338], ["O", "4e", 0.3715, 0.5478, 0.2054], ["O", "4e", 0.4434, 0.2447, 0.0042]], "relaxed_in": "r²SCAN+U+rVV10 (U = 2.5 eV on Fe)", "starting_structure": "a measured one from the Crystallography Open Database"}, "ground_state": {"method": "r²SCAN+U+rVV10", "program": "dft", "energy_above_hull_meV_per_atom": 23, "magnetic_order": "antiferromagnetic"}, "notes_on_the_results": {"notes": ["By Löwdin's projections, O2's p orbital along the axis of Vzz holds 1.92 electrons, and the two across it 1.59 each on average; O6's p orbital along the axis of Vzz holds 1.87 electrons, and the two across it 1.57 each on average; O7's p orbital along the axis of Vzz holds 1.48 electrons, and the two across it 1.80 each on average. These counts move charge from anions to cations, so they compare only between sites with like neighbours, and to about 0.03 electron. In our tests such counts followed large changes of a gradient, but not always those of about 10%.", "Where the asymmetry is near 1, Vzz's sign and axis say little."]}, "run_times": {"this_property": ["r²SCAN+U+rVV10 single point with electric field gradients (64 atoms, 72 k-points, spin-polarised): 2.6 min on 16 vCPUs (AMD EPYC).", "r²SCAN+U+rVV10 single point (64 atoms, 72 k-points, spin-polarised): 3.0 min on 16 vCPUs (AMD EPYC).", "Together these used 91 vCPU-minutes."]}}